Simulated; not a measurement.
{"formula": "BaSnF4", "space_group": "Amm2", "property": "orbital make-up of the electronic states", "method": {"name": "r²SCAN, with Löwdin's projections of the states", "program": "our DFT code", "known_error": "In our tests on 61 crystals, our DFT code and VASP agreed within 0.05 eV on a centre and 1 point on a share nine times in ten, but another choice of orbitals often changes a share by 10 to 60% of itself, and typically moves a centre by 0.1 eV, or by 0.3 for an early metal's d and 0.7 for a metal's p."}, "notes": ["Our DFT code projects the states on free atoms' orbitals, made orthogonal by Löwdin's method, and our own script averages over energy, so counts and shares are approximate.", "A shell's centre is the mean energy of the middle 80% of its filled states, over all its element's atoms, and its marks are the means around their 10% and 90% points. Its count includes its share of the bonds, so a formally empty shell has one too.", "What a shell has below the lowest energy that is counted, as in the 2s bands of N, O and F, is left out, so its count can be short.", "Energies are from the valence-band top, and states are counted down to −12 eV, or −17 for Ba 5p and Sn 5s. A shell may have gaps between its marks, so its centre is a mean and needn't be a level. Weight in a distant band can pull a mark far out, and the centre too.", "The shares of the highest filled and the lowest empty state are means over any states that are degenerate with them. Those within 0.3 eV can differ, since a flatter band nearby can outweigh that state.", "The rest of the states lies in shells that aren't named, such as most elements' outer s, or in no orbital, as between the atoms. Most metals' empty p shells aren't projected on, so their neighbours' counts and shares take in part of that weight.", "The empty d shell of Ba is projected on for the shares, and not for the counts.", "The d shell of Ba is wide enough to take in part of the neighbours' states, so its weight in the filled states can be too high.", "These states are calculated without spin–orbit coupling, which would split Ba 5p and Sn 5p.", "The remaining notes are on the crystal's structure and ground state.", "The gap of a halide in r²SCAN is typically 25 to 35% too narrow, by our tests."], "caution": "The crystal's structure or ground state is in some doubt; see the notes after the results.", "values": {"filled_shells": {"Ba 5p": {"electrons_per_atom": 5.9, "centre_eV": -11.22, "lower_mark_eV": -11.3, "upper_mark_eV": -10.1}, "Sn 5s": {"electrons_per_atom": 1.8, "centre_eV": -3.34, "lower_mark_eV": -6.9, "upper_mark_eV": -0.3}, "Sn 5p": {"electrons_per_atom": 0.8, "centre_eV": -3.87, "lower_mark_eV": -5.0, "upper_mark_eV": -0.5}, "F 2p": {"electrons_per_atom": 5.7, "centre_eV": -3.91, "lower_mark_eV": -5.4, "upper_mark_eV": -3.0}}, "shares_within_0.3_eV_of_the_valence_band_top_percent": {"Sn 5s": 49, "F 2p": 38, "Sn 5p": 11, "Ba 5d": 1, "the rest": 1}, "shares_within_0.3_eV_of_the_conduction_band_bottom_percent": {"Sn 5p": 52, "Ba 5d": 11, "F 2p": 5, "the rest": 32}, "shares_of_the_highest_filled_state_percent": {"Sn 5s": 50, "F 2p": 38, "Sn 5p": 11, "the rest": 1}, "shares_of_the_lowest_empty_state_percent": {"Sn 5p": 51, "Ba 5d": 10, "F 2p": 4, "the rest": 35}}, "structure": {"cell": {"a": 5.755, "b": 6.34, "c": 6.282}, "sites": [["Ba", "2a", 0, 0, 0], ["Sn", "2b", 0.5, 0, 0.4591], ["F", "8f", 0.2573, 0.2108, 0.2873]], "relaxed_in": "r²SCAN", "starting_structure": "a calculated one from the Alexandria database"}, "ground_state": {"method": "r²SCAN", "program": "our DFT code", "energy_above_hull_meV_per_atom": 79, "magnetic_order": "none"}, "notes_on_the_results": {"notes": ["The highest energy at which Ba 5p holds most of the states is −11.02 eV, and the next band begins 3.95 eV above that.", "The remaining notes are on the crystal's structure and ground state.", "The crystal lies 79 meV per atom above another structure of this formula, one from the Materials Project in space group P4/nmm."]}, "run_times": {"this_property": ["Our DFT code, r²SCAN single point with density of states, 2 runs (6 atoms, 180 k-points, 1,690-point k-mesh for the density of states): 12 to 14 s each on 16 vCPUs (AMD EPYC).", "Of these, the runs added for the analysis of the shells (methods run: r²SCAN) used 3.7 vCPU-minutes.", "Of these, the runs added for the analysis of the band edges (methods run: r²SCAN) used 3.2 vCPU-minutes.", "A calculation may also rest on runs that weren't added for it."]}}